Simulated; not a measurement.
{"formula": "KGd(SeO4)2", "space_group": "P-3m1", "property": "band gap", "method": {"name": "HSE06, without phonons or spin–orbit coupling", "program": "dft", "known_error": "In our tests on crystals other than halides to which it gave 4 to 6 eV, HSE06 missed 14 measured band gaps by 0.4 eV on average, nearly always too narrow, and 28 edges of absorption by as much, either way."}, "notes": ["The least direct gap is taken within one spin.", "HSE06 with spin–orbit coupling isn't set up here for magnets.", "The remaining notes are on the crystal's structure and ground state.", "r²SCAN can choose the wrong magnetic order, or give one to a crystal that really has none."], "caution": "The crystal's structure or ground state is in some doubt; see the notes after the results.", "structure": {"cell": {"a": 5.682, "c": 7.596}, "sites": [["K", "1a", 0, 0, 0], ["Gd", "1b", 0, 0, 0.5], ["Se", "2d", "1/3", "2/3", 0.2304], ["O", "2d", "1/3", "2/3", 1.0184], ["O", "6i", 0.1771, 0.8229, 0.3092]], "relaxed_in": "r²SCAN", "starting_structure": "a calculated one from the Open Quantum Materials Database"}, "values": {"band_gap_eV": 5.9, "gap_type": "indirect", "valence_top_at": "K", "conduction_bottom_at": "Γ", "least_direct_gap_eV": 5.97, "least_direct_gap_at": "Γ", "band_gap_with_spin_orbit_eV": null}, "ground_state": {"method": "r²SCAN", "program": "dft", "energy_above_hull_meV_per_atom": 0, "band_gap_eV": 4.59, "magnetic_order": "ferromagnetic", "kind_of_order_is_decided_in_this_method": false}, "notes_on_the_results": {"notes": ["Both edges belong to the majority spin.", "The remaining notes are on the crystal's structure and ground state.", "The magnetic order is undecided, since the lowest states are too close to rank with confidence.", "The gap depends on the order: in r²SCAN and on the same k-points, another state, with opposed spins and no net moment, has a gap that is 0.11 eV wider."]}, "run_times": {"this_property": ["HSE06 single point with band energies (12 atoms, 36 k-points, bands at 3 k-points, spin-polarised): 35 s on 16 vCPUs (Intel Xeon)."]}}